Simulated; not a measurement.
{"formula": "K2LiAgF6", "space_group": "Fm-3m", "property": "Bader charges", "method": {"name": "r²SCAN, with Bader's analysis of the density", "program": "our DFT code", "known_error": "In our tests on over 100 crystals, our DFT code's and VASP's mean charges of an element differed by 0.01 e in the median, and by about 0.3 e at most, in perchlorates, where our DFT code's match a calculation with all the electrons."}, "notes": ["A Bader charge is not an oxidation state: in a salt it's usually smaller, and in an alloy it also counts how the atoms share the space.", "Our own script averages the atoms' charges, and gives any maximum of the density on a bond between two like atoms of a non-metal or metalloid to those atoms.", "The remaining notes are on the crystal's structure and ground state.", "r²SCAN can choose the wrong magnetic order, or give one to a crystal that really has none."], "caution": "The crystal's structure or ground state is in some doubt; see the notes after the results.", "structure": {"cell": {"a": 8.163}, "sites": [["K", "8c", 0.25, 0.25, 0.25], ["Li", "4a", 0, 0, 0], ["Ag", "4b", 0.5, 0.5, 0.5], ["F", "24e", 0.2468, 0, 0]], "relaxed_in": "r²SCAN", "starting_structure": "a calculated one from the Alexandria database"}, "values": {"mean_charges_e": {"K": 0.9, "Li": 0.92, "Ag": 1.56, "F": -0.71}, "mean_basin_volumes_Å3": {"K": 18.1, "Li": 2.9, "Ag": 11.9, "F": 14.2}}, "ground_state": {"method": "r²SCAN", "program": "our DFT code", "energy_above_hull_meV_per_atom": 0, "magnetic_order": "antiferromagnetic"}, "notes_on_the_results": {"notes": ["The remaining notes are on the crystal's structure and ground state.", "Without a U, the gap in r²SCAN of a compound with moments on an open d shell can be several times too narrow."]}, "run_times": {"this_property": ["Our DFT code, r²SCAN single point with Bader charges (20 atoms, 216 k-points, spin-polarised): 24 s on 16 vCPUs (Intel Xeon)."]}}